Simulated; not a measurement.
{"subject": "Diffusion of one Cu adatom on Co(0001) with a quarter monolayer of O", "series": ["Adatoms on Co(0001) with a quarter monolayer of O, in which the adatom changes", "Cu adatoms on Co(0001), with a quarter monolayer of an adsorbate, in which the adsorbate changes"], "substrate": "The cell has Co₆₄O₄ and one adatom, in 10.06 × 10.06 Å at 60°, and is 23.2 Å high. It was cut from the hcp crystal (a = 2.516 Å in RPBE, and r²SCAN+rVV10's c/a of 1.626), with close-packed rows along x, and its lowest 32 atoms are held. The added element's arrangement is a chosen model, p(2×2) and begun in the hcp hollows, and wasn't compared with others, such as mixed, clustered or misfitted ones. In RPBE the slab's moments of over 0.3 μB are all parallel. The clean slab was relaxed in each semilocal method, also from one random shake, which found nothing lower by over 0.02 eV. No other reconstruction was tried, whatever the real face does.", "method": {"RPBE": "Plane-wave PAW in the DFT code, with a cutoff of 510 eV (the middle of a smooth one), 3 × 3 k-points centred on Γ, Gaussian smearing of 0.15 eV extrapolated to zero, and a dipole correction. Spin is collinear, with a free moment. Each site and saddle is converged to 0.03 eV/Å on DFT's own forces, and each saddle's DFT curvature along its path is negative or nearly zero, unless a doubt says otherwise. Forces had an SCF tolerance of 1e-6 eV an atom, which is looser than the default. Each energy had the default, and the program's search for lower electronic states. In a magnetic slab that search keeps the order of the slab's moments.", "r²SCAN+rVV10": "Converged in the same way at its own lattice constant (-2.1%), with a cutoff of 570 eV. RPBE's points didn't give its barriers, so it had a search of its own, from those paths.", "search": "The learned potential PET-MAD-S v1.6.0, corrected to this case's 134 RPBE points, proposed the structures. From 9 unlike places it found 36 sites and traced 123 paths between sites. Exchange with the surface's atoms isn't covered. Every energy here is DFT's, but which sites a saddle joins, and the stability of each point in other directions, rest on that corrected potential.", "left_out": "The energies have no zero-point or thermal part, and no spin–orbit coupling. The cell is neutral, and the surface has no defects but those named."}, "known_errors": ["No measurement on a strained, capped, alloyed or partly covered metal was compared. Against 87 measured barriers on flat faces, mostly of metals, r²SCAN+rVV10's median error is 26% (0.08 eV), more often too high than too low, which misses our mark of 20%. Between cases that share an adatom or a substrate and differ by over 0.1 eV, it has the right order in 169 of 186 pairs, with a mean error of 47% of the mean difference. The measurements have errors too, and those of different laboratories sometimes differ severalfold. On the 67 that all three have, the median errors are 25% in r²SCAN+rVV10, 26% in PBEsol and 19% in RPBE.", "Against 26 measured adsorption energies of metal atoms, nearly all on metals, r²SCAN+rVV10's median error is 26% (0.53 eV; always guessing the measured median gives 15%), and it binds too strongly in 21. That misses our mark of 10%.", "A harder search from other starts, begun on another potential, was made for 24 random cases of this sort. It changed none of 31 barriers by over 0.03 eV, and 2 more had a value in only one of the searches. Rearranged structures are only met by chance, and it met one over 0.1 eV below the usual search's lowest in 1 of those cases. In one its lowest site was 1.6 eV (20%) higher.", "In 15 random cases on flat metals, two more layers with a finer k-mesh and more vacuum changed barriers by a mean of 0.01 eV (2% of their mean size) and at most 0.03 eV, and adsorption energies by a mean of 0.04 eV (1% or less of their mean size) and at most 0.14 eV. In 1 case the larger cell gave no barrier. In one more the two cells' lowest sites were unlike structures, 2.8 eV apart.", "In 11 random cases on flat metals, a wider cell changed barriers by a mean of 0.01 eV (3% of their mean size) and at most 0.07 eV, and adsorption energies by a mean of 0.04 eV (1% of their mean size) and at most 0.11 eV. In one more the two cells' lowest sites were unlike structures, 1.1 eV apart."], "meanings": "An adsorption energy is from the clean slab and the free atom, and is negative where the atom binds. A barrier for hopping is the highest saddle on the lowest route that was found from the adatom's lowest site to a copy of it, less that site's energy. A structure counts as rearranged, and not as a site, if an atom of the slab has left its place, or if the adatom lies over 2 Å below where it would touch the slab from above (by covalent radii). The capping O isn't counted in that height, so a site may lie between the caps or under them. At a site the O may have moved to the next hollow, but not off the slab.", "doubts": ["Some of these results are doubtful; see the notes after them."], "energies_eV": {"adsorption energy": {"RPBE": -2.107, "r²SCAN+rVV10": -3.131}}, "sites_and_saddles_in_RPBE": {"lowest site": {"place": "an fcc hollow (above no atom of the second layer)", "nearest_neighbours_A": "3 Co at 2.45", "height_over_the_clean_slab's_outermost_atom_A": 0.91, "most_displaced_atom_of_the_slab": "O, by 0.08 Å", "adatom's_Bader_charge_e": 0.18, "adatom's_Hirshfeld_moment_muB_along_the_top_layer's": 0.07, "change_in_the_work_function_eV": -0.65, "atoms_around_the_adatom_A": "Cu 0.00 0.00 0.00; Co 1.24 0.72 -1.99; Co -1.24 0.72 -1.99; Co 0.00 -1.43 -1.99; O 0.00 -2.98 -0.89; O 2.58 1.49 -0.89; O -2.58 1.49 -0.89; Co 2.52 -1.45 -2.13; Co 0.00 2.91 -2.13; Co -2.52 -1.45 -2.13"}, "saddle of the hop, whose barrier isn't given": {"energy_over_the_lowest_site_eV": 0.307, "place": "0.3 Å from an fcc hollow (above no atom of the second layer)", "nearest_neighbours_A": "1 O at 1.99, 1 Co at 2.39, 1 Co at 2.51, 1 Co at 2.58", "height_over_the_clean_slab's_outermost_atom_A": 0.79, "most_displaced_atom_of_the_slab": "O, by 0.68 Å", "adatom's_Bader_charge_e": 0.34, "adatom's_Hirshfeld_moment_muB_along_the_top_layer's": 0.04, "change_in_the_work_function_eV": -0.51, "adatom's_rough_share_of_the_motion_along_the_path": 0.27, "atoms_around_the_adatom_A": "Cu 0.00 0.00 0.00; O 0.87 1.72 -0.51; Co -1.01 0.69 -2.06; Co 0.32 -1.47 -2.01; Co 1.62 0.67 -1.89; Co -2.16 -1.45 -1.84; Co 0.32 2.89 -1.86; Co 2.83 -1.46 -1.91; O -2.21 -2.99 -0.76; Co -3.42 0.68 -1.91; Co -2.17 2.86 -2.02; Co -0.94 -0.78 -3.95; O 2.84 -2.95 -0.78; Co 0.33 1.42 -3.94"}, "other site 1": {"energy_over_the_lowest_site_eV": 0.03, "nearest_neighbours_A": "1 Co at 2.37, 1 Co at 2.44, 1 Co at 2.60", "height_over_the_clean_slab's_outermost_atom_A": 0.78, "most_displaced_atom_of_the_slab": "O, by 1.45 Å, with its neighbours 2 Co at 1.88, 1 Co at 1.89 Å", "adatom's_Bader_charge_e": 0.12, "adatom's_Hirshfeld_moment_muB_along_the_top_layer's": 0.09, "change_in_the_work_function_eV": -0.48, "atoms_around_the_adatom_A": "Cu 0.00 0.00 0.00; Co 0.37 1.14 -2.05; Co -0.93 -1.01 -2.01; Co 1.56 -1.00 -1.83; Co -2.15 1.10 -1.81; O 1.60 -2.56 -0.75; O -2.16 2.62 -0.69; Co 2.80 1.12 -1.88; Co 0.30 -3.26 -1.91; Co -0.90 3.33 -1.89; Co 0.34 -0.33 -3.95; Co -3.43 -1.01 -1.90; Co 1.55 3.29 -2.02"}, "other site 2": {"energy_over_the_lowest_site_eV": 0.272, "nearest_neighbours_A": "2 Co at 2.44, 1 Co at 2.48", "height_over_the_clean_slab's_outermost_atom_A": 0.81, "most_displaced_atom_of_the_slab": "O, by 1.41 Å, with its neighbours 1 Co at 1.87, 1 Co at 1.88, 1 Co at 1.89 Å", "adatom's_Bader_charge_e": 0.24, "adatom's_Hirshfeld_moment_muB_along_the_top_layer's": 0.06, "change_in_the_work_function_eV": -0.59, "atoms_around_the_adatom_A": "Cu 0.00 0.00 0.00; Co 0.12 1.49 -1.92; Co 1.37 -0.68 -1.90; Co -1.21 -0.73 -2.04; O -1.21 2.27 -0.77; O 1.40 -2.23 -0.78; Co -2.45 1.45 -1.93; Co 0.07 -2.89 -1.94; Co 2.57 1.46 -1.92; Co 0.11 0.04 -3.93; Co -2.38 -2.85 -1.91"}, "other site 3": {"energy_over_the_lowest_site_eV": 0.298, "nearest_neighbours_A": "2 Co at 2.42, 1 Co at 2.53", "height_over_the_clean_slab's_outermost_atom_A": 0.83, "most_displaced_atom_of_the_slab": "O, by 1.40 Å, with its neighbours 2 Co at 1.87, 1 Co at 1.90 Å", "adatom's_Bader_charge_e": 0.24, "adatom's_Hirshfeld_moment_muB_along_the_top_layer's": 0.07, "change_in_the_work_function_eV": -0.61, "atoms_around_the_adatom_A": "Cu 0.00 0.00 0.00; Co -0.01 1.46 -1.93; Co -1.27 -0.73 -1.93; Co 1.28 -0.74 -2.05; O 1.32 2.24 -0.79; O -1.29 -2.26 -0.79; Co -2.45 1.41 -2.04; Co 2.54 1.39 -1.96; Co 0.06 -2.90 -1.96; Co 0.01 -0.01 -3.95"}}, "in_the_other_searches": {"r²SCAN+rVV10": {"lowest site": {"nearest_neighbours_A": "2 O at 1.88, 1 Co at 2.38, 1 Co at 2.39, 1 Co at 2.78, 1 Co at 2.80", "size_of_the_adatom's_moment_muB": 0.09}, "saddle of the easiest hop": {"nearest_neighbours_A": "1 O at 1.87, 1 O at 1.88, 1 Co at 2.38, 1 Co at 2.39, 1 Co at 2.80, 1 Co at 2.81", "size_of_the_adatom's_moment_muB": 0.09}}}, "clean_surface": {"work_function_eV": {"RPBE": 5.34, "r²SCAN+rVV10": 5.63}, "top_layer's_d_band_centre_from_the_Fermi_level_eV": {"RPBE": {"Co": -1.46}}, "largest_Hirshfeld_moment_of_an_atom_muB": {"RPBE": 1.83, "r²SCAN+rVV10": 1.89}}, "free_atom": {"moment_muB": {"RPBE": 1.0, "r²SCAN+rVV10": 1.0}}, "notes_on_the_results": {"doubts": ["The search in r²SCAN+rVV10 ended with a site or path that DFT hadn't converged and that might change a barrier.", "The search in r²SCAN+rVV10 stopped at its limit of paths or time, with rival routes untraced, so a barrier may be too high."]}, "run_times": ["r²SCAN+rVV10 relaxation of a bulk metal in the DFT code (2 atoms): 14 s on 8 vCPUs (AMD EPYC).", "r²SCAN+rVV10 relaxation of a clean slab (68 atoms): 439 s on 16 vCPUs (AMD EPYC).", "RPBE relaxation of a bulk metal in the DFT code (2 atoms): 13 s on 8 vCPUs (AMD EPYC).", "RPBE relaxation of a clean slab, 2 runs (68 atoms): 56 to 836 s each on 16 vCPUs (AMD EPYC, Intel Xeon).", "search for sites and paths on the learned potential PET-MAD-S v1.6.0 (69 atoms): 4,504 s on 8 vCPUs (AMD EPYC).", "RPBE single points that steer the search in the DFT code, 46 runs (69 atoms): 86 to 591 s each on 16 vCPUs (AMD EPYC, AMD EPYC 9755, AMD EPYC 9R45, Intel Xeon, Intel Xeon 6975P-C).", "search for sites and paths on the learned potential PET-MAD-S v1.6.0, corrected to the DFT points so far, 18 runs (69 atoms): 569 to 20,629 s each on 16 vCPUs (AMD EPYC, Intel Xeon).", "search for sites and paths on the learned potential PET-MAD-S v1.6.0, corrected to the DFT points so far, 2 runs (69 atoms): 657 to 4,534 s each on 8 vCPUs (AMD EPYC).", "RPBE points that settle a minimum, and its search for lower states, in the DFT code, 6 runs (69 atoms): 248 to 1,729 s each on 16 vCPUs (AMD EPYC, AMD EPYC 9755, Intel Xeon, Intel Xeon 6975P-C).", "RPBE points that settle a saddle, and its search for lower states, in the DFT code, 5 runs (69 atoms): 444 to 1,274 s each on 16 vCPUs (AMD EPYC, Intel Xeon, Intel Xeon Platinum 8488C).", "RPBE single point of a clean slab, with the search for lower states, in the DFT code (68 atoms): 517 s on 16 vCPUs (Intel Xeon).", "RPBE states of a free atom in the DFT code (1 atoms): 12 s on 8 vCPUs (AMD EPYC).", "r²SCAN+rVV10 single point of a clean slab, with the search for lower states, in the DFT code (68 atoms): 590 s on 16 vCPUs (Intel Xeon 6975P-C).", "r²SCAN+rVV10 states of a free atom in the DFT code (1 atoms): 40 s on 8 vCPUs (AMD EPYC).", "r²SCAN+rVV10 points that settle a saddle, and its search for lower states, in the DFT code, 4 runs (69 atoms): 886 to 1,643 s each on 16 vCPUs (AMD EPYC, AMD EPYC 9755, Intel Xeon).", "r²SCAN+rVV10 points that settle a minimum, and its search for lower states, in the DFT code, 5 runs (69 atoms): 614 to 1,750 s each on 16 vCPUs (AMD EPYC, AMD EPYC 9755, Intel Xeon).", "r²SCAN+rVV10 single points that steer the search in the DFT code, 23 runs (69 atoms): 163 to 700 s each on 16 vCPUs (AMD EPYC, AMD EPYC 9755, Intel Xeon).", "r²SCAN+rVV10 single points that steer the search in the DFT code, 56 runs (69 atoms): 17 to 45 s each on one H100.", "r²SCAN+rVV10 points that settle a minimum, and its search for lower states, in the DFT code, 4 runs (69 atoms): 50 to 84 s each on one H100.", "r²SCAN+rVV10 points that settle a saddle, and its search for lower states, in the DFT code, 12 runs (69 atoms): 56 to 76 s each on one H100.", "RPBE points that settle a minimum, and its search for lower states, in the DFT code (69 atoms): 44 s on one H100."]}